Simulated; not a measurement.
{"formula": "ZnSiSb2", "space_group": "I-42d", "property": "point defect", "of": {"defect": "C on Sb's site"}, "method": {"name": "r²SCAN+rVV10 supercell at one k-point, searched from several starting structures in PBEsol, corrected for its size, and set against HSE06's band edges", "program": "VASP 6.6.1, with our DFT code for the band edges and the permittivity, and pydefect 0.10.1 for the correction", "known_error": "Twenty-four acceptors' levels were 0.26 eV from measured ones on average, and mostly too deep; formation energies were 0.5 eV off for Schottky and Frenkel pairs, nearly all in halides, and a like calculation of neutral oxygen vacancies was 0.8 eV off."}, "notes": ["Charges from +1 to −1 were calculated, in a supercell of 48 atoms whose images lie 11.2 Å apart. There, at one mean-value k-point, away from Γ, VASP relaxed eight defect structures with PBEsol, and then, with r²SCAN+rVV10, the best at each charge that the defect held. A relaxation stops, often at its first step in the second functional, once it is predicted to gain under 4 meV more in the first or 8 meV in the second, and that gain is counted. One that runs out of steps may have up to 50 meV left. The size correction (after Kumagai and Oba) uses a static permittivity of 14.8 to 15.1 by axis.", "Only the nearest neighbours are listed, so longer bonds may be left out.", "The remaining notes are on the crystal's structure and ground state.", "Without spin–orbit coupling, a narrow gap in r²SCAN+rVV10 of a compound of Sb, Te, Hg or Tl can be too wide as well as too narrow.", "With spin–orbit coupling a gap in r²SCAN+rVV10 is usually too narrow, so it needn't be nearer the real one than the gap without."], "caution": "Some of these results are doubtful; see the notes after them.", "values": {"host_band_gap_eV": 1.18, "stable_charges": [0, -1], "transition_levels": [{"charges": "0/-1", "above_valence_band_eV": 0.01, "below_conduction_band_eV": 1.16, "kind": "shallow acceptor"}], "formation_energy_with_fermi_level_at_valence_band_top_eV": {"0": 2.78, "-1": 2.8}, "formation_energy_with_fermi_level_in_mid_gap_eV": 2.21, "growth_for_these_energies": {"favours_the_defect": "most", "chemical_potentials_from_elements_at_0_K_eV": {"C": -0.65, "Sb": -0.06}, "in_equilibrium_with": ["the phases into which the crystal would decompose, in its place", "elemental Si", "solid ZnSb₂ (structure by analogy)", "solid SiC from the Materials Project", "solid ZnSb from the Materials Project"]}}, "structure": {"cell": {"a": 6.038, "c": 11.898}, "sites": [["Zn", "4a", 0, 0, 0], ["Si", "4b", 0, 0, 0.5], ["Sb", "8d", 0.2541, 0.25, 0.125]], "relaxed_in": "r²SCAN+rVV10", "starting_structure": "a calculated one from the Alexandria database"}, "ground_state": {"method": "r²SCAN+rVV10", "program": "our DFT code", "energy_above_hull_meV_per_atom": 40, "magnetic_order": "none"}, "notes_on_the_results": {"notes": ["Aligned by the mean electrostatic potential, HSE06's valence-band top lies 0.19 eV below r²SCAN+rVV10's, and its conduction-band bottom 0.16 eV above r²SCAN+rVV10's, whose gap is 0.83 eV with the supercell's settings. These values leave out spin–orbit coupling, which narrows the ground state's gap by 0.19 eV. Unless it is said below, a deep level stays put while those edges move, so its depth changes by that edge's shift.", "The level (0/−1) is shallow: no deeper state of its hole was found by a search that began in PBEsol, and a hydrogen-like model with a calculated band mass of 0.22 free-electron masses binds it by roughly 0.014 eV.", "At a charge of −1, it has 2 Si at 1.90 Å and 2 Zn at 2.09 Å, where Sb had 2 Si at 2.59 Å and 2 Zn at 2.62 Å.", "These energies put the crystal 40 meV per atom above its competing phases of other formulas, so it is taken as level with them, which narrows the chemical potentials' range or fixes them."]}, "run_times": {"this_property": ["Our DFT code, r²SCAN single point, 2 runs (8 atoms): 7 s (75 k-points) and 12 s (200 k-points) on 4 vCPUs (AMD EPYC).", "Our DFT code, r²SCAN single point with band energies, 2 runs (8 atoms, 5×5×5 k-mesh): 12 s (bands at 24 k-points) and 17 s (bands at 70 k-points) on 4 vCPUs (AMD EPYC).", "Our DFT code, HSE06 single point with band energies (8 atoms, 75 k-points, bands at 5 k-points): 73 s on 16 vCPUs (Intel Xeon).", "Our DFT code, r²SCAN single point with band energies (8 atoms, 5×5×5 k-mesh, bands at 4 k-points): 13 s on 4 vCPUs (Intel Xeon).", "Our DFT code, r²SCAN DFPT Γ-point phonons, permittivity and Born charges with their ground state (8 atoms, 5×5×5 k-mesh, 9×9×9 k-mesh for the density and further k-points of its own for the field's response): 2.8 min on 16 vCPUs (Intel Xeon).", "pydefect, finite-size charge corrections, 7 runs: 2 to 3 s each on 4 vCPUs (AMD EPYC), summing to 19 s.", "Its runs, timed or not, include those on the perfect crystal, and any on an element, but not those behind its hull of competing phases."]}}